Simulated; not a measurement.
{"formula": "Mg2Ni2Ta2O9", "space_group": "P-3c1", "property": "magnetic ground state among collinear orders", "method": {"name": "r²SCAN+U (U = 2.4 eV on Ni)", "program": "dft", "known_error": "On oxides and halides with a U in our tests, it told rightly whether a magnet has a net moment or is an antiferromagnet in 158 of 184, missed measured ordered moments by 0.3 μB on average, and gave an order to 10 of 11 that really have none. Its competing phases and elements may have used any of our builds. Put on one zero, their energies agreed within 0.13 meV per atom in nine of ten, but about one magnetic run in fifty ended in another state."}, "notes": ["The moments are spins alone, and a site's is that within a sphere whose radius is about 0.4 of its atom's shortest bond.", "The values with spin–orbit coupling rest on a further run, with no atom moved and the spins started along c. All the others leave it out.", "In our tests on oxides of divalent Mn or Ni, the gap in r²SCAN with a U was mostly too narrow, by up to 1.8 eV."], "caution": "Some of these results are doubtful; see the notes after them.", "structure": {"cell": {"a": 5.145, "c": 13.957}, "sites": [["Mg", "4d", "1/3", "2/3", 0.1909], ["Ni", "4d", "1/3", "2/3", 0.4878], ["Ta", "4c", 0, 0, 0.1422], ["O", "6f", 0.2884, 0, 0.25], ["O", "12g", 0.0261, 0.3473, 0.5844]], "relaxed_in": "r²SCAN+U (U = 2.4 eV on Ni)", "starting_structure": "a calculated one from the Materials Project"}, "values": {"magnetic_order": "antiferromagnetic", "kind_of_order_is_decided_in_this_method": true, "net_moment_μB_per_formula_unit": 0.0, "site_moments_μB": {"Ni": [1.71, -1.71]}, "with_spin_orbit": {"sizes_of_spin_moments_μB": {"Ni": 1.71}}, "without_it_on_the_same_k_points": {"sizes_of_spin_moments_μB": {"Ni": 1.71}}, "list_of_orders": [{"order": "the ground state's order (spins opposed in all of the Ni–Ni pairs at 2.99 Å and none at 6.98 Å)", "energy_meV_per_magnetic_atom": -3.1}, {"order": "spins opposed in all of the Ni–Ni pairs at 2.99 Å and all at 6.98 Å", "energy_meV_per_magnetic_atom": -3.1}, {"order": "spins opposed in 2/3 of the Ni–Ni pairs at 2.99 Å and none at 6.98 Å", "energy_meV_per_magnetic_atom": -2.1}, {"order": "spins opposed in 2/3 of the Ni–Ni pairs at 2.99 Å and all at 6.98 Å", "energy_meV_per_magnetic_atom": -2.1}, {"order": "parallel spins", "energy_meV_per_magnetic_atom": 0}]}, "ground_state": {"method": "r²SCAN+U", "program": "dft", "energy_above_hull_meV_per_atom": 20}, "notes_on_the_results": {"notes": ["By their coarse meshes of k-points, the list's energies can be several meV off.", "Spins are opposed in all of the Ni–Ni pairs at 2.99 Å. The spins form alternating (100) layers, 1.5 to 3.0 Å apart.", "This is the lowest state found from ten collinear starts. The list's distances and energies, per Ni, are from rougher runs with fewer k-points, on the structure relaxed from parallel spins. With the full k-points, and relaxed only where that promised a gain, this state lies 3.1 meV per Ni below parallel spins. Relaxing this order promised next to no gain, so its structure is the one to which the parallel start relaxed. In rougher runs, whose k-points may differ, another magnetic order lies only 1.6 meV per Ni above the one that is given, and has a gap in r²SCAN+U that is about 0.4 eV narrower. The list leaves out further states, from −1.6 up."]}}